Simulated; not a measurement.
{"formula": "Ca3Pd2Al3", "space_group": "Pnma", "property": "Bader charges", "method": {"name": "r²SCAN, with Bader's analysis of the density", "program": "our DFT code", "known_error": "In our tests on over 100 crystals, our DFT code's and VASP's mean charges of an element differed by 0.01 e in the median, and by about 0.3 e at most, in perchlorates, where our DFT code's match a calculation with all the electrons."}, "notes": ["Sites are numbered by element in the order of the structure's list, and are given only where an element's atoms differ by 0.05 e or more.", "A Bader charge is not an oxidation state: in a salt it's usually smaller, and in an alloy it also counts how the atoms share the space.", "Our own script averages the atoms' charges, and gives any maximum of the density on a bond between two like atoms of a non-metal or metalloid to those atoms.", "Electrons between the atoms, as in an electride, count as an atom's unless the density has a maximum there."], "structure": {"cell": {"a": 8.014, "b": 15.323, "c": 5.904}, "sites": [["Ca", "4c", 0.1868, 0.25, 0.1156], ["Ca", "8d", 0.0369, 0.1096, 0.6124], ["Pd", "8d", 0.1203, 0.6017, 0.8818], ["Al", "4c", 0.3405, 0.25, 0.5944], ["Al", "8d", 0.1701, 0.0367, 0.1074]], "relaxed_in": "r²SCAN", "starting_structure": "a calculated one from the Alexandria database"}, "values": {"mean_charges_e": {"Ca": 1.35, "Pd": -2.63, "Al": 0.4}, "charges_of_unlike_sites_e": {"Al1": -0.43, "Al2": 0.81}, "mean_basin_volumes_Å3": {"Ca": 15.0, "Pd": 35.9, "Al": 21.5}}, "ground_state": {"method": "r²SCAN", "program": "our DFT code", "energy_above_hull_meV_per_atom": 52, "magnetic_order": "none"}, "run_times": {"this_property": ["Our DFT code, r²SCAN single point with Bader charges (32 atoms, 120 k-points): 49 s on 16 vCPUs (Intel Xeon)."]}}